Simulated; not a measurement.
{"formula": "GaSi23", "space_group": "Pm-3n", "property": "electric field gradients and quadrupole couplings", "method": {"name": "r²SCAN", "program": "dft", "known_error": "In our tests on 74 crystals, 83 quadrupole couplings of various elements lay typically 10% from the measured ones, and within 25% four times in five, though small ones can be far off."}, "notes": ["The gradients are for atoms at rest. Vzz is the tensor's principal value of largest size. A site's number counts its element's sites in the structure's order."], "values": {"sites": {"Ga": {"Vzz_1e21_V_per_m2": 0.0}, "Si1": {"Vzz_1e21_V_per_m2": 0.41, "asymmetry": 0.0, "Vzz_axis": "along ⟨100⟩"}, "Si2": {"Vzz_1e21_V_per_m2": 0.02}, "Si3": {"Vzz_1e21_V_per_m2": 0.72, "asymmetry": 0.46, "Vzz_axis": "at 52° to its shortest bond (to Si)"}}}, "structure": {"cell": {"a": 10.19}, "sites": [["Ga", "2a", 0, 0, 0], ["Si", "6c", 0.25, 0, 0.5], ["Si", "16i", 0.1833, 0.1833, 0.1833], ["Si", "24k", 0, 0.3081, 0.1171]], "relaxed_in": "r²SCAN", "starting_structure": "a calculated one from the Alexandria database"}, "ground_state": {"method": "r²SCAN", "program": "dft", "energy_above_hull_meV_per_atom": 132, "magnetic_order": "none"}, "notes_on_the_results": {"notes": ["At Si2, a coarser mesh of k-points changes the gradient by 46%.", "By Löwdin's projections, Si1's p orbital along the axis of Vzz holds 0.93 electrons, and the two across it 0.91 each on average; Si2's p orbital along the axis of Vzz holds 0.94 electrons, and the two across it 0.92 each on average; Si3's p orbital along the axis of Vzz holds 0.92 electrons, and the two across it 0.93 each on average. These counts move charge from anions to cations, so they compare only between sites with like neighbours, and to about 0.03 electron. In our tests an imbalance of under 0.2 electron followed the gradient poorly.", "At Si2 the asymmetry comes out as 0.00, with Vzz along ⟨111⟩ (towards a neighbouring Si). Only Vzz is given as a value, and it shows only that the gradient is near zero, since in a metal so small a one may be mostly the k-mesh's noise.", "The remaining notes are on the crystal's structure and ground state.", "The ground state's Fermi level lies about 0.3 eV above a gap of about 0.9 eV, with 2 electrons between them for every 48 atoms."]}, "run_times": {"this_property": ["r²SCAN single point with electric field gradients, 2 runs (48 atoms): 10 s (54 k-points) and 12 s (5×5×5 k-mesh) on 16 vCPUs (AMD EPYC).", "r²SCAN single point (48 atoms, 5×5×5 k-mesh): 19 s on 16 vCPUs (AMD EPYC).", "Together these used 11 vCPU-minutes."]}}